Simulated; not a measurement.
{"formula": "Sc2AuIn", "space_group": "Fm-3m", "property": "optical response and colour of a metal", "method": {"name": "r²SCAN", "program": "dft", "known_error": "In our tests on 21 metals, its reflectance near 633 nm missed the measured one by 4 percentage points in the median, but by 19 to 28 in copper, TiN and AuAl₂, and in an earlier test by 38 in VN."}, "notes": ["The spectrum is that of independent particles, without local fields or spin–orbit coupling. The free electrons' damping isn't calculated, but taken as 0.1 eV. The transitions between bands are smeared by 0.1 eV, and their lifetimes, which would smooth peaks and dips, are left out.", "A reflectance is a flat surface's at normal incidence, and the colour is that of its mirror reflection in daylight. They and ε are means over polarisations. The film is free-standing and has that mean ε, and the sunlight is AM1.5G. The sphere is far smaller than the wavelength, and a value for a range is a mean over photon energy.", "r²SCAN puts the filled d bands of Au too high, so any transitions from them begin too low, in a true metal by some tenths of an eV.", "The lowest plasmon is taken as the first energy at which ε₁ rises through zero with an ε₂ under 2, or under 5 if that zero is sharp. The strongest peak of energy loss can lie far higher. Over 8 eV ε₁ often grazes zero, so the plasmon can be many eV wide, and another zero could have counted. Its energy hasn't been tested against measurement."], "caution": "The crystal's structure or ground state is in some doubt; see the notes after the results.", "values": {"unscreened_plasma_energy_of_free_electrons_eV": 4.03, "lowest_plasmon_eV": 12.36, "interband_onset_eV": null, "reflectance_percent": {"450 nm": 41, "550 nm": 43, "633 nm": 41, "650 nm": 41}, "permittivity_at_633_nm": {"ε1": 4.3, "ε2": 12}, "interband_ε2": {"0.5 eV": 28, "0.75 eV": 14, "1 eV": 18, "1.25 eV": 13, "1.5 eV": 13, "2 eV": 12, "3 eV": 11, "5 eV": 12}, "colour_CIELAB": {"L*": 71, "a*": -3, "b*": 2, "C*": 3}, "sunlight_absorbed_by_an_opaque_piece_percent": 51, "daylight_through_a_10_nm_film_percent": 33, "absorption_of_a_small_sphere_in_water_um2_per_um3": {"400 to 700 nm": 17, "700 to 1350 nm": 9.0}, "mean_interband_ε2_from_800_to_2500_nm": 15}, "structure": {"cell": {"a": 6.943}, "sites": [["Sc", "8c", 0.25, 0.25, 0.25], ["Au", "4a", 0, 0, 0], ["In", "4b", 0.5, 0.5, 0.5]], "relaxed_in": "r²SCAN", "starting_structure": "a calculated one from the Alexandria database"}, "ground_state": {"method": "r²SCAN", "program": "dft", "energy_above_hull_meV_per_atom": 59, "magnetic_order": "none"}, "notes_on_the_results": {"notes": ["The mean ε₁ first rises through zero at 1.35 eV, but with an ε₂ of 13 that is too damped to count as a plasmon. The lowest zero that is sharp, or has little loss, is the plasmon at 12.36 eV.", "Up to 8 eV, the mean ε₂ of the transitions between bands has local peaks of 15 at 5.2 eV and 5.1 at 7.5 eV. It is already over 1 at 0.3 eV, the lowest energy that is looked at, so no onset is given. A clear window, in which it stays under 1 just above the plasmon, is looked for only where the plasmon lies under 5 eV.", "Between 0.5 and 5 eV, a small sphere of it in water absorbs with its most prominent peak at 4.48 eV, where its cross-section for each volume is 43 μm² per μm³ and ε is 1.1 + 8.6i. The sphere's plasmon needs ε₁ near −3.5 and a small ε₂.", "The remaining notes are on the crystal's structure and ground state.", "Another structure of this formula, one from Alexandria in space group P4/mmm, lies 35 meV per atom below the crystal."]}, "run_times": {"this_property": ["r²SCAN single point with independent-particle optics (4 atoms, 9×9×9 k-mesh, 63 bands, k·p interpolation between the k-points): 26 s on 4 vCPUs (Intel Xeon)."]}}